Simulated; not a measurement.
{"formula": "Ba3Mo2O9", "space_group": "R-3c", "property": "Seebeck coefficient against doping and temperature", "of": {"carriers": "holes"}, "method": {"name": "Boltzmann equation at a constant relaxation time, on r²SCAN's bands with spin–orbit coupling", "program": "The DFT code and BoltzTraP2 26.3.1", "known_error": "In our only tests with gaps over 1 eV in r²SCAN, on three oxides and TiCoSb, whose gaps reach 2.2 eV, it fell short of all 14 measured coefficients, typically by a third."}, "notes": ["BoltzTraP2 interpolated the bands from 38 k-points that symmetry leaves distinct, and misses further points near the edges by about 2 meV.", "Each mass is that of one parabolic band with as many holes and the same conductivity or Seebeck coefficient.", "The values without an axis are for grains of all orientations side by side.", "While one sign of carrier conducts, the coefficient depends on how the relaxation time changes with energy, and not on its length. The second set of values has scattering in proportion to the density of states, which in doped crystals missed measurements by more, nearly always falling short, and sometimes had the wrong sign.", "Doping only moves the Fermi level in the static crystal's bands, which is crude at 10²¹ per cm³. Phonon drag and polarons are left out, and whether the crystal can be so doped or so heated isn't calculated.", "The remaining notes are on the crystal's structure and ground state.", "In a wide-gap oxide of Ti, V, Nb, Ta, Mo or W, the gap in r²SCAN is typically 0 to 15% below the measured edge of absorption, by our tests."], "caution": "Some of these results are doubtful; see the notes after them.", "values": {"net_doping_per_cm3": [1e+18, 1e+19, 1e+20, 1e+21], "seebeck_coefficient_microvolt_per_K": {"300 K": [699, 501, 302, 107], "600 K": [762, 563, 365, 168], "900 K": [804, 606, 408, 211]}, "seebeck_coefficient_with_scattering_by_density_of_states_microvolt_per_K": {"300 K": [659, 461, 263, 66], "600 K": [725, 527, 328, 130], "900 K": [773, 575, 376, 178]}, "seebeck_coefficient_by_axis_microvolt_per_K": {"a": {"300 K": [702, 504, 306, 112], "600 K": [766, 568, 369, 172], "900 K": [806, 608, 410, 212]}, "c": {"300 K": [695, 496, 298, 100], "600 K": [756, 558, 360, 162], "900 K": [802, 604, 406, 209]}}, "conductivity_over_relaxation_time_1e18_per_ohm_m_s": {"300 K": [0.0043, 0.043, 0.43, 3.6], "600 K": [0.0024, 0.024, 0.24, 2.0], "900 K": [0.0014, 0.014, 0.14, 1.3]}, "conductivity_over_relaxation_time_by_axis_1e18_per_ohm_m_s": {"a": {"300 K": [0.0036, 0.035, 0.35, 3.0], "600 K": [0.002, 0.02, 0.2, 1.7], "900 K": [0.0012, 0.012, 0.12, 1.1]}, "c": {"300 K": [0.0059, 0.059, 0.58, 4.7], "600 K": [0.0031, 0.031, 0.31, 2.6], "900 K": [0.0018, 0.018, 0.18, 1.6]}}, "fermi_level_below_the_valence_band_top_eV": {"300 K": [-0.16, -0.1, -0.03, 0.04], "600 K": [-0.37, -0.25, -0.13, 0.0], "900 K": [-0.62, -0.44, -0.26, -0.07]}, "conductivity_mass_in_electron_masses": {"300 K": [6.5, 6.5, 6.6, 7.9], "600 K": [12, 12, 12, 14], "900 K": [20, 20, 20, 22]}, "seebeck_mass_in_electron_masses": {"300 K": [4.9, 4.9, 4.8, 3.9], "600 K": [4.0, 4.0, 4.0, 3.6], "900 K": [3.7, 3.7, 3.7, 3.5]}, "highest_power_factor_over_relaxation_time_1e10_W_per_m_K2_s": {"300 K": 5.5, "600 K": 5.8, "900 K": 5.6}, "doping_at_that_power_factor_per_cm3": {"300 K": 4e+20, "600 K": 7e+20, "900 K": 1e+21}, "seebeck_coefficient_at_that_power_factor_microvolt_per_K": {"300 K": 181, "600 K": 194, "900 K": 211}, "gap_of_these_bands_eV": 3.12}, "structure": {"cell": {"a": 10.131, "c": 13.934}, "sites": [["Ba", "18e", 0.327, 0, 0.25], ["Mo", "12c", 0, 0, 0.1441], ["O", "18e", 0.8537, 0, 0.25], ["O", "36f", 0.0004, 0.161, 0.4102]], "relaxed_in": "r²SCAN", "starting_structure": "a calculated one from the Alexandria database"}, "ground_state": {"method": "r²SCAN", "program": "dft", "energy_above_hull_meV_per_atom": 8, "magnetic_order": "none"}, "notes_on_the_results": {"notes": ["The holes are so heavy that they may hop rather than move in bands, which the calculation assumes.", "The bands have a gap of 3.12 eV, against a gap of 3.13 eV without spin–orbit coupling.", "Within 0.3 eV of their top, the valence bands have maxima at Γ (one valley), at the zone-boundary point k = (0.5, 0, 0.5) (3 valleys, 0.11 eV lower), at Γ (one valley, 0.18 eV lower), at the zone-boundary point k = (0, 0.5, 1) (one valley, 0.20 eV lower) and further off at other points. Here k is in the reciprocal axes of the conventional cell. Valleys with a barrier of under 15 meV between them count as one.", "The highest power factor is sought among the dopings of 10¹⁷ to 10²¹ per cm³ that give the coefficient the carriers' own sign, and leave the Fermi level within 0.5 eV of the gap. At 900 K it is still rising at one of those limits."]}, "run_times": {"this_property": ["r²SCAN+SOC single point with band energies, 2 runs (28 atoms, 3×3×3 k-mesh): 21 s (bands at 16 k-points) and 48 s (bands at 54 k-points) on 16 vCPUs (AMD EPYC).", "BoltzTraP2, band interpolation and Boltzmann transport (28 atoms, 26 bands, 38 irreducible k-points): 4 s on 4 vCPUs (AMD EPYC).", "BoltzTraP2, band interpolation and search for valleys (28 atoms, 26 bands, 38 irreducible k-points): 2 s on 4 vCPUs (AMD EPYC).", "Together these used 19 vCPU-minutes."]}}